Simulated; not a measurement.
{"formula": "Tl2PaZr2Se6", "space_group": "C2/m", "property": "band gap", "method": {"name": "HSE06, without phonons or spin–orbit coupling", "program": "dft", "known_error": "In our tests HSE06 left no gap in two magnets that are measured to have one of about 1 eV or more."}, "notes": ["The calculation keeps the crystal's symmetry, so it could miss a gap that needs orbitals or charges to order, or atoms to pair.", "The remaining notes are on the crystal's structure and ground state.", "Few compounds of Pa have been made, so a missing competing phase is likelier than usual.", "A partly filled 5f shell has several states in r²SCAN, and a calculation can end in one that is up to 0.1 eV per atom above the lowest, with another gap and another ranking of the magnetic orders. In our tests, r²SCAN's volumes for metals with moments on uranium, plutonium or americium ran from 6% too small to 15% too large.", "The ground state's moments on protactinium are the spins alone, without the orbital moments that spin–orbit coupling brings. The real moments on protactinium, and their order, may be quite different, and in many such metals they vanish.", "DFT can miss strong correlation in the 5f bands of protactinium, so the real states at the Fermi level may be quite different.", "r²SCAN+rVV10 can give a metal moments that are too large, or that the real one lacks, and can choose the wrong order."], "caution": "The crystal's structure or ground state is in some doubt; see the notes after the results.", "structure": {"cell": {"a": 6.736, "b": 11.693, "c": 8.222, "beta": 105.41}, "sites": [["Tl", "4g", 0, 0.1633, 0], ["Pa", "2c", 0, 0, 0.5], ["Zr", "4h", 0, 0.3338, 0.5], ["Se", "4i", 0.2793, 0, 0.2938], ["Se", "8j", 0.2388, 0.1714, 0.7051]], "relaxed_in": "r²SCAN+rVV10", "starting_structure": "a calculated one from the Alexandria database"}, "values": {"band_gap_eV": 0.0}, "ground_state": {"method": "r²SCAN+rVV10", "program": "dft", "energy_above_hull_meV_per_atom": 56, "band_gap_eV": 0.0, "band_gap_with_spin_orbit_eV": 0.0, "magnetic_order": "ferromagnetic", "kind_of_order_is_decided_in_this_method": false}, "notes_on_the_results": {"notes": ["The valence and conduction bands overlap, by at least 0.65 eV.", "It isn't counted as a half-metal in HSE06: the minority spin has a gap of 1.83 eV, but the Fermi level lies at or beyond its upper edge.", "The remaining notes are on the crystal's structure and ground state.", "The magnetic order is undecided, since the lowest states are too close to rank with confidence.", "Spin–orbit coupling takes the ground state's density of states at the Fermi level from 0.27 to 0.33 per eV per atom."]}, "run_times": {"this_property": ["HSE06 single point with band energies (11 atoms, 48 k-points, bands at 11 k-points, spin-polarised): 21 min on 16 vCPUs (Intel Xeon).", "HSE06 single point with band energies (11 atoms, 48 k-points, bands at 11 k-points, spin-polarised): 6.0 min on 32 vCPUs (AMD EPYC).", "PBEsol+U single point, 3 runs (11 atoms, 12 k-points, spin-polarised): 11 to 56 s each on 4 vCPUs (Intel Xeon), summing to 84 s.", "PBEsol+U search for the lowest filling of the orbitals (11 atoms, 12 k-points, spin-polarised, light settings): 26 s on 4 vCPUs (Intel Xeon).", "Together these used 9.0 vCPU-hours."]}}